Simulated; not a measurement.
{"formula": "Sc2MgAl", "space_group": "Fm-3m", "property": "optical response and colour of a metal", "method": {"name": "r²SCAN", "program": "dft", "known_error": "In our tests on 21 metals, its reflectance near 633 nm missed the measured one by 4 percentage points in the median, but by 19 to 28 in copper, TiN and AuAl₂, and in an earlier test by 38 in VN."}, "notes": ["The spectrum is that of independent particles, without local fields or spin–orbit coupling. The free electrons' damping isn't calculated, but taken as 0.1 eV. The transitions between bands are smeared by 0.1 eV, and their lifetimes, which would smooth peaks and dips, are left out.", "A reflectance is a flat surface's at normal incidence, and the colour is that of its mirror reflection in daylight. They and ε are means over polarisations. The film is free-standing and has that mean ε, and the sunlight is AM1.5G. The sphere is far smaller than the wavelength, and a value for a range is a mean over photon energy.", "The lowest plasmon is taken as the first energy at which ε₁ rises through zero with an ε₂ under 2, or under 5 if that zero is sharp. The strongest peak of energy loss can lie far higher."], "structure": {"cell": {"a": 6.927}, "sites": [["Sc", "8c", 0.25, 0.25, 0.25], ["Mg", "4a", 0, 0, 0], ["Al", "4b", 0.5, 0.5, 0.5]], "relaxed_in": "r²SCAN", "starting_structure": "a calculated one from the Materials Project"}, "values": {"unscreened_plasma_energy_of_free_electrons_eV": 3.29, "lowest_plasmon_eV": 4.35, "interband_onset_eV": 0.41, "width_of_clear_window_above_plasmon_eV": 0.0, "reflectance_percent": {"450 nm": 53, "550 nm": 59, "633 nm": 57, "650 nm": 58}, "permittivity_at_633_nm": {"ε1": -2.6, "ε2": 21}, "interband_ε2": {"0.5 eV": 10, "0.75 eV": 34, "1 eV": 21, "1.25 eV": 27, "1.5 eV": 31, "2 eV": 20, "3 eV": 11, "5 eV": 7.1}, "plasmonic_quality_−ε1/ε2_at_633_nm": 0.13, "colour_CIELAB": {"L*": 80, "a*": -3, "b*": 4, "C*": 5}, "sunlight_absorbed_by_an_opaque_piece_percent": 44, "daylight_through_a_10_nm_film_percent": 23, "absorption_of_a_small_sphere_in_water_um2_per_um3": {"400 to 700 nm": 18, "700 to 1350 nm": 4.2}, "mean_interband_ε2_from_800_to_2500_nm": 28}, "ground_state": {"method": "r²SCAN", "program": "dft", "energy_above_hull_meV_per_atom": 0, "magnetic_order": "none"}, "notes_on_the_results": {"notes": ["The mean ε₁ first rises through zero at 0.45 eV, but with an ε₂ of 15 that is too damped to count as a plasmon. The lowest zero that is sharp, or has little loss, is the plasmon at 4.35 eV.", "Up to 8 eV, the mean ε₂ of the transitions between bands has local peaks of 44 at 0.7 eV, 32 at 1.4 eV and 12 at 5.8 eV. It first reaches 1 at 0.41 eV. It is over 1 at the plasmon, so no clear window, in which it would stay under 1, opens there.", "Between 0.5 and 5 eV, a small sphere of it in water absorbs with its most prominent peak at 4.24 eV, where its cross-section for each volume is 76 μm² per μm³ and ε is −1.2 + 4.8i. The sphere's plasmon needs ε₁ near −3.5 and a small ε₂."]}, "run_times": {"this_property": ["r²SCAN single point with independent-particle optics (4 atoms, 9×9×9 k-mesh, 35 empty bands): 61 s on 4 vCPUs (AMD EPYC)."]}}